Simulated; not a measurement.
{"step": "Hf(MeCp)2N* → Hf(MeCp)2* + N*", "abbreviations": {"MeCp": "methylcyclopentadienyl, C6H7"}, "face": "HfN(100)", "about": "Part of a network of reactions for the thermal atomic layer deposition of HfN on itself. The slab was cut from the crystal at rev-vdW-DF2's lattice (a = 4.529 Å), and is 6.9 Å thick, with its lowest 50% of atoms held and Hf and N outermost. In rev-vdW-DF2 it had the lowest surface energy of 6 endings with the film's own formula, of 6 low-index faces that aren't polar, each in its smallest cell. In rev-vdW-DF2's tests of this slab with Cl, CO and an adatom, a finer k-mesh than the energies' moved an energy of adsorption by up to 0.02 eV (1.1%), a wider cell (where the site was the same) by 0.01 eV (0.6%), and more held layers by 0.07 eV (3.0%), where the percentages are of those energies' mean size. Its low work function can bring the program's warning of density in the vacuum, but 7.5 Å more vacuum moved the energies of NH₃, NH₂ and Br by at most 0.001 eV (0.1% of their binding). Vibrations are taken on a rigid slab, so by the reduced mass the stretch of a bond to one of its N, other than H's, can be a quarter or more too low.", "method": "Plane-wave PAW DFT in our DFT code. rev-vdW-DF2 made the structures and vibrations, from starts that learned potentials proposed, and r²SCAN+rVV10, optB88-vdW and RPBE are single points on those structures. optB88-vdW is close kin to rev-vdW-DF2, so their agreement shows little, and RPBE has no dispersion, so it binds large fragments too weakly. A star marks what is adsorbed. Each fragment is alone in its cell on a clean face, where a film that grows is crowded and rough. Energies are electronic, with no zero-point energy unless they say so. The slab is Hf60N60, with its lowest 60 atoms held, in a cell of 1.54 nm² by 27.5 Å, with a dipole correction. Its k-mesh is 2×2 shifted for structures and 3×3 shifted for energies, which are extrapolated from a Gaussian smearing of 0.2 eV. Each energy had a search for lower electronic states. rev-vdW-DF2's also tested for a magnet, and the other methods have spin only where it found one. Wavenumbers are with the slab held still, so by the reduced mass the stretch of a bond to one of its atoms is too low, by up to about half where that atom is much the lighter. Reactants and products are each at their lowest found, and apart, from runs that aren't among those timed here. Atoms count as bonded within 1.22 times the sum of their covalent radii plus 0.1 Å, and hollows of different stacking aren't told apart.", "search": "The learned potential PET-MAD began 18 scans and 40 guesses with the bonds half made, and refined the lowest, which it also tried at 24 other places. Another learned potential climbed from 32 copies of the lowest tops. A second search began from a low pose of Hf(MeCp)2N* that DFT had relaxed, and DFT also tried pulling that apart. DFT tried 2 of the lowest paths, and a lower one may exist. Moves between sites and conformers are taken to be faster than the step. One calculator jumped between all these structures, which is the likely cause of any warning on its trajectory's energy.", "known_errors": ["Against 15 barriers of small molecules on Ru, Rh, Ir and NiAl, derived from measurements (three are those of functionals that match molecular beams, one of them RPBE), the mean absolute error was 0.41 eV (46% of the mean size) in rev-vdW-DF2, 0.50 (55%) in r²SCAN+rVV10, 0.35 (39%) in optB88-vdW and 0.16 (18%) in RPBE. On average rev-vdW-DF2 put the 7 from the gas 0.56 eV (77%) too low, the 5 splittings on the surface 0.29 eV (31%) too low and the 3 recombinations 0.28 eV (22%) too high. In rev-vdW-DF2, 29 differences between them of over 0.2 eV (0.87 on average) were 58% off, and 86% had the right sign. So rev-vdW-DF2 missed our pass mark (0.2 eV and 25%, with differences under 50% off and 85% right in sign). RPBE met it. Trends between faces are barely tested. No measured case had a halogen, a precursor or a large ligand, or was on Mo or a silicide.", "In all 26 whole reactions that were checked against tabulated enthalpies (of metal halides, carbonyls and RuO₄), all four methods put the way from the gaseous precursor to the film too far uphill, by a mean 1.6 to 1.9 eV a molecule (47% to 57% of the mean size). Their spread doesn't show this error, and how it's shared among the steps is unknown.", "A random 162 steps were searched again on PET-MAD alone, about three times as hard and from another seed. In rev-vdW-DF2 its top was over 0.1 eV lower (about 14% of a typical barrier) in 24, and that much higher in 11. Only 10 of the lower ones were converged saddles that lead to the products, and those were at most 0.5 eV lower.", "As a test of the program alone, VASP made r²SCAN+rVV10 single points on the same structures for 1099 steps of smaller fragments without spin. Its barriers differed from our DFT code's by a mean 0.004 eV (0.6% of their mean size), and by at most 0.03."], "outcome": "The top is a saddle that was converged on DFT's forces, with a negative curvature along its mode. DFT relaxations from its two sides gave the structures before and after it. Those could stop at 0.05 eV/Å, so either may be a shelf and no true minimum.", "top_above_the_reactants_eV": {"rev-vdW-DF2": 2.68, "r²SCAN+rVV10": 2.86, "optB88-vdW": 2.7, "RPBE": 2.51, "range": "0.35 eV, 13% of their mean size (0.18 eV without RPBE)"}, "reaction_energy_eV": {"rev-vdW-DF2": 2.4, "r²SCAN+rVV10": 2.44, "optB88-vdW": 2.4, "RPBE": 2.02, "range": "0.42 eV, 18% of their mean size (0.04 eV without RPBE)", "signs": "agree"}, "rates": {"about": "By transition-state theory, at kT/h over the highest in free energy of the top and the two sides, with no tunnelling, diffusion or count of equivalent paths. Where two fragments meet, a constant is per site, and is to be multiplied by both coverages. The adsorbate's atoms vibrate harmonically on a rigid slab, with imaginary modes and those under 50 cm⁻¹ raised to that, which understates the entropy of what is loosely bound.", "°C": [200, 300, 400], "forward": {"rev-vdW-DF2_zero_point_change_to_the_top_eV": 0.07, "rev-vdW-DF2_prefactor_over_the_top_at_300_°C_per_s": "1.4e+12", "log10_rate_constant_per_s": {"rev-vdW-DF2": [-17.2, -12.0, -8.5], "r²SCAN+rVV10": [-19.1, -13.6, -9.8], "optB88-vdW": [-17.4, -12.2, -8.6], "RPBE": [-15.3, -10.5, -7.2], "range": [3.8, 3.1, 2.6], "range_without_RPBE": [1.9, 1.6, 1.3]}}, "backward": {"rev-vdW-DF2_zero_point_change_to_the_top_eV": -0.01, "rev-vdW-DF2_prefactor_over_the_top_at_300_°C_per_s": "1.9e+12", "log10_rate_constant_per_s": {"rev-vdW-DF2": [9.4, 9.9, 10.3], "r²SCAN+rVV10": [7.9, 8.7, 9.2], "optB88-vdW": [9.2, 9.7, 10.1], "RPBE": [7.2, 8.1, 8.7], "range": [2.2, 1.8, 1.6], "range_without_RPBE": [1.5, 1.2, 1.1]}}}, "in_rev-vdW-DF2": {"apart": {"Hf(MeCp)2N*": "Hf to 4 Hf and 1 N; C to 1 Hf (×3); N to 1 Hf", "Hf(MeCp)2*": "Hf to 4 Hf and 1 N; C to 1 Hf (×2); H to 1 Hf (×2)", "N*": "N to 2 Hf"}, "along_the_path": {"before": {"eV_against_the_top_on_the_structures_mesh": -2.16, "parting_Hf1–N28_Å": 1.92, "bonded": "Hf to 4 Hf and 1 N; C to 1 Hf (×2); H to 1 Hf (×2); N to 1 Hf"}, "top": {"eV_against_the_top_on_the_structures_mesh": 0.0, "parting_Hf1–N28_Å": 3.15, "bonded": "Hf to 4 Hf and 1 N; C to 1 Hf (×2); H to 1 Hf (×2); N to 2 Hf"}, "after": {"eV_against_the_top_on_the_structures_mesh": -0.32, "parting_Hf1–N28_Å": 4.05, "bonded": "Hf to 4 Hf and 1 N; C to 1 Hf (×3); H to 1 Hf (×2); N to 2 Hf"}}, "at_the_top": {"bonds_to_the_slab_Å": {"Hf1–N(s)": [2.36], "Hf1–Hf(s)": [3.19, 3.33, 3.52, 3.6], "C7–Hf(s)": [2.55], "H8–Hf(s)": [2.27], "C24–Hf(s)": [2.74], "H25–Hf(s)": [2.27], "N28–Hf(s)": [2.0, 2.12]}, "own_bonds_Å": {"Hf1–C6": 2.51, "C2–C6": 1.49, "Hf1–C7": 2.38, "C6–C7": 1.46, "Hf1–C9": 2.42, "C7–C9": 1.47, "Hf1–C11": 2.51, "C9–C11": 1.42, "Hf1–C13": 2.58, "C6–C13": 1.4, "C11–C13": 1.42, "Hf1–C19": 2.48, "C15–C19": 1.5, "Hf1–C20": 2.52, "C19–C20": 1.43, "Hf1–C22": 2.55, "C20–C22": 1.42, "Hf1–C24": 2.59, "C22–C24": 1.43, "Hf1–C26": 2.54, "C19–C26": 1.43, "C24–C26": 1.42}, "bader_charge_e": -1.24, "bader_charges_e": {"Hf1": 1.64, "C2": 0.04, "C6": -0.12, "C7": -0.42, "C9": -0.23, "C11": -0.14, "C13": -0.11, "C15": 0.03, "C19": -0.14, "C20": -0.14, "C22": -0.16, "C24": -0.27, "C26": -0.18, "N28": -1.38}, "work_function_eV": {"clean": 2.87, "with_it": 2.77}, "d_band_centre_of_the_bonded_atoms_when_clean_eV": 1.44, "largest_move_of_a_slab_atom_Å": 0.47, "wavenumbers_cm-1": "33i 54 63 75 89 93 103 133 137 169 175 183 190 230 244 251 281 282 306 319 330 338 348 563 576 582 588 592 619 621 680 751 785 796 816 824 826 857 874 887 932 937 939 971 974 1006 1010 1023 1026 1041 1056 1058 1156 1201 1214 1230 1292 1326 1339 1347 1360 1366 1383 1388 1409 1420 1436 1451 1466 1483 2895 2908 2915 2937 2950 2967 3007 3010 3119 3130 3137 3137 3141 3151", "structure_Å": "Hf1 0.00 0.00 2.47; C2 3.48 -0.17 3.50; H3 3.69 0.32 2.54; H4 4.27 -0.93 3.71; H5 3.54 0.61 4.27; C6 2.14 -0.83 3.48; C7 1.66 -1.70 2.41; H8 2.42 -2.24 1.82; C9 0.42 -2.34 2.88; H10 -0.03 -3.23 2.44; C11 0.18 -1.83 4.18; H12 -0.68 -2.08 4.80; C13 1.23 -0.93 4.54; H14 1.30 -0.38 5.47; C15 0.72 2.55 4.76; H16 1.19 1.93 5.54; H17 0.35 3.47 5.25; H18 1.48 2.82 4.02; C19 -0.41 1.83 4.09; C20 -1.18 0.71 4.57; H21 -1.00 0.19 5.51; C22 -2.21 0.42 3.66; H23 -2.97 -0.36 3.75; C24 -2.16 1.41 2.63; H25 -3.03 1.63 1.98; C26 -1.06 2.27 2.90; H27 -0.77 3.14 2.32; N28 2.16 2.14 1.63; Hf(s) -1.49 -2.01 -0.01; Hf(s) 1.66 -1.30 -0.11; Hf(s) -2.27 1.11 -0.09; Hf(s) 0.89 1.94 0.09; N(s) -0.26 -0.04 0.12; Hf(s) 3.72 2.57 0.27"}}, "notes": ["Whatever has over nine atoms other than H is in a wider cell than the rest. Each energy is taken against its own cell's clean slab."], "doubts": ["Some of these results are doubtful; see the notes after them."], "notes_on_the_results": {"doubts": ["Hf(MeCp)2N* has a ring that lies on the slab, and holds its Hf by only one carbon, so it's well on the way to splitting."]}, "run_times": ["a search for a fragment's poses with the learned potential PET-MAD (148 atoms): 1,534 s on 16 vCPUs (Intel Xeon).", "a search for a step's saddles with the learned potential PET-MAD, 2 runs (148 atoms): 1,555 to 2,420 s each on 16 vCPUs (AMD EPYC).", "rev-vdW-DF2 search for a saddle and its ends in our DFT code, with the learned potential PET-MAD choosing the steps, 3 runs (148 atoms): 2,583 to 13,983 s each on 16 vCPUs (AMD EPYC, Intel Xeon).", "rev-vdW-DF2 relaxation of a slab in our DFT code (120 atoms): 125 s on 16 vCPUs (AMD EPYC).", "a run of our DFT code that needed more memory, 2 runs (120 to 148 atoms): 270 to 345 s each on 16 vCPUs (AMD EPYC).", "rev-vdW-DF2 single point on a slab in our DFT code, with a search for lower electronic states, 2 runs (120 to 148 atoms): 547 to 1,102 s each on 32 vCPUs (AMD EPYC, Intel Xeon).", "r²SCAN+rVV10 single point on a slab in our DFT code, with a search for lower electronic states, 2 runs (120 to 148 atoms): 986 to 994 s each on 16 vCPUs (Intel Xeon).", "optB88-vdW single point on a slab in our DFT code, with a search for lower electronic states, 2 runs (120 to 148 atoms): 323 to 383 s each on 16 vCPUs (AMD EPYC, Intel Xeon).", "RPBE single point on a slab in our DFT code, with a search for lower electronic states, 2 runs (120 to 148 atoms): 225 to 226 s each on 16 vCPUs (AMD EPYC, Intel Xeon).", "rev-vdW-DF2 single point on a slab in our DFT code, with a search for lower electronic states (120 atoms): 122 s on 16 vCPUs (AMD EPYC).", "searches for saddles and their ends with a learned potential, and not DFT (148 atoms): 29 s on one shared H100.", "rev-vdW-DF2 force constants of an adsorbate by finite differences in our DFT code, 5 runs (148 atoms): 1,609 to 2,678 s each on 16 vCPUs (AMD EPYC, Intel Xeon)."]}